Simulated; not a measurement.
{"formula": "Ba2(O2)F2", "space_group": "C2/m", "property": "electric field gradients and quadrupole couplings", "method": {"name": "r²SCAN", "program": "dft", "known_error": "In our tests on 74 crystals, 83 quadrupole couplings of various elements lay typically 10% from the measured ones, and within 25% four times in five, though small ones can be far off."}, "notes": ["The gradients are for atoms at rest. Vzz is the tensor's principal value of largest size. A coupling is the size of eQVzz/h, for the isotope's tabulated quadrupole moment Q (Stone, IAEA, INDC(NDS)-0833, 2021).", "The remaining notes are on the crystal's structure and ground state.", "The gap in r²SCAN is typically 20 to 30% too narrow, by our tests."], "caution": "Some of these results are doubtful; see the notes after them.", "structure": {"cell": {"a": 7.756, "b": 4.047, "c": 6.93, "beta": 96.12}, "sites": [["Ba", "4i", 0.1385, 0, 0.2334], ["O", "4i", 0.425, 0, 0.0571], ["F", "4i", 0.1713, 0, 0.621]], "relaxed_in": "r²SCAN", "starting_structure": "a calculated one from the Open Quantum Materials Database"}, "values": {"sites": {"Ba": {"Vzz_1e21_V_per_m2": 2.21, "asymmetry": 0.99, "isotope": "137Ba", "quadrupole_coupling_size_MHz": 12.6, "highest_NQR_line_MHz": 7.26}, "O": {"Vzz_1e21_V_per_m2": 29.0, "asymmetry": 0.01, "Vzz_axis": "towards a neighbouring O", "isotope": "17O", "quadrupole_coupling_size_MHz": 17.9, "highest_NQR_line_MHz": 5.38}, "F": {"Vzz_1e21_V_per_m2": 0.54, "asymmetry": 0.01}}}, "ground_state": {"method": "r²SCAN", "program": "dft", "energy_above_hull_meV_per_atom": 18, "magnetic_order": "none"}, "notes_on_the_results": {"notes": ["By Löwdin's projections, O's p orbital along the axis of Vzz holds 1.05 electrons, and the two across it 1.81 each on average. These counts move charge from anions to cations, so they compare only between sites with like neighbours, and to about 0.03 electron. In our tests such counts followed large changes of a gradient, but not always those of about 10%.", "Where the asymmetry is near 1, Vzz's sign and axis say little."]}, "run_times": {"this_property": ["r²SCAN single point with electric field gradients (6 atoms, 384 k-points): 10 s on 4 vCPUs (AMD EPYC).", "r²SCAN single point (6 atoms, 384 k-points): 13 s on 4 vCPUs (AMD EPYC).", "Together these used 92 vCPU-seconds."]}}